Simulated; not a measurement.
{"formula": "Hf3Zr2Sn2", "space_group": "C2/m", "property": "optical response and colour of a metal", "method": {"name": "r²SCAN", "program": "dft", "known_error": "In our tests on 21 metals, its reflectance near 633 nm missed the measured one by 4 percentage points in the median, but by 19 to 28 in copper, TiN and AuAl₂, and in an earlier test by 38 in VN."}, "notes": ["The spectrum is that of independent particles, without local fields or spin–orbit coupling. The free electrons' damping isn't calculated, but taken as 0.1 eV. The transitions between bands are smeared by 0.1 eV, and their lifetimes, which would smooth peaks and dips, are left out.", "A reflectance is a flat surface's at normal incidence, and the colour is that of its mirror reflection in daylight. They and ε are means over polarisations. The film is free-standing and has that mean ε, and the sunlight is AM1.5G. The sphere is far smaller than the wavelength, and a value for a range is a mean over photon energy.", "The lowest plasmon is taken as the first energy at which ε₁ rises through zero with an ε₂ under 2, or under 5 if that zero is sharp. The strongest peak of energy loss can lie far higher. Over 8 eV ε₁ often grazes zero, so the plasmon can be many eV wide, and another zero could have counted. Its energy hasn't been tested against measurement."], "values": {"unscreened_plasma_energy_of_free_electrons_eV": 2.45, "least_unscreened_plasma_energy_over_polarisations_eV": 2.19, "polarisation_of_plasmon_and_onset": "in the direction in which the crystal conducts best", "lowest_plasmon_eV": 16.58, "interband_onset_eV": null, "reflectance_percent": {"450 nm": 47, "550 nm": 50, "633 nm": 54, "650 nm": 55}, "permittivity_at_633_nm": {"ε1": 0.61, "ε2": 21}, "interband_ε2": {"0.5 eV": 64, "0.75 eV": 48, "1 eV": 37, "1.25 eV": 27, "1.5 eV": 25, "2 eV": 20, "3 eV": 16, "5 eV": 11}, "colour_CIELAB": {"L*": 77, "a*": 1, "b*": 3, "C*": 3}, "sunlight_absorbed_by_an_opaque_piece_percent": 44, "daylight_through_a_10_nm_film_percent": 24, "width_of_hyperbolic_range_eV": 0.0, "absorption_of_a_small_sphere_in_water_um2_per_um3": {"400 to 700 nm": 14, "700 to 1350 nm": 4.9}, "mean_interband_ε2_from_800_to_2500_nm": 38}, "structure": {"cell": {"a": 10.434, "b": 4.06, "c": 7.345, "beta": 95.48}, "sites": [["Hf", "2a", 0, 0, 0], ["Hf", "4i", 0.2865, 0, 0.8623], ["Zr", "4i", 0.1389, 0, 0.427], ["Sn", "4i", 0.4217, 0, 0.2724]], "relaxed_in": "r²SCAN", "starting_structure": "a calculated one from the Alexandria database"}, "ground_state": {"method": "r²SCAN", "program": "dft", "energy_above_hull_meV_per_atom": 94, "magnetic_order": "none"}, "notes_on_the_results": {"notes": ["The free electrons' plasma energy is 2.45 eV (2.8 at 20° from c, 2.3 at 25° from a and 2.2 along b). The plasmon is given for light polarised in the direction in which the crystal conducts best. That polarisation's ε₁ first rises through zero at 1.36 eV, but with an ε₂ of 24 that is too damped to count as a plasmon. The lowest zero that is sharp, or has little loss, is the plasmon at 16.58 eV.", "For light polarised in the direction in which the crystal conducts best, the ε₂ of the transitions between bands is already over 1 at 0.3 eV, the lowest energy that is looked at, so no onset is given. A clear window, in which it stays under 1 just above the plasmon, is looked for only where the plasmon lies under 5 eV.", "At 633 nm, by axis, ε is −0.56 + 22i nearly perpendicular to the bc plane, 0.46 + 21i at 10° from c and 1.9 + 20i along b. Depending on the polarisation, the reflectance runs from 52 to 57%, a contrast of 5 points.", "The absorption of a small sphere of it in water has no strong, clear peak between 0.5 and 5 eV, but rises to 49 μm² per μm³ by 5 eV. The sphere's plasmon needs ε₁ near −3.5 and a small ε₂.", "From 2.51 eV to 3.90 eV, ε₁ is negative for one polarisation and positive for another, and that is the widest of several such stretches. But to count as hyperbolic it has to be larger in size than ε₂ in both, and no such range is 0.05 eV wide. Within that stretch it comes nearest at 3.20 eV, where ε is −2.4 + 14i at 23° from c and 2.9 + 16i along b."]}, "run_times": {"this_property": ["r²SCAN single point with independent-particle optics (7 atoms, 432 k-points, 216-point k-mesh for the optics, 136 bands, k·p interpolation between the k-points): 2.0 min on 4 vCPUs (Intel Xeon)."]}}